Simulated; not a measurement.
{"formula": "ScPt2In", "space_group": "P4/mmm", "property": "Bader charges", "method": {"name": "r²SCAN, with Bader's analysis of the density", "program": "our DFT code", "known_error": "In our tests on over 100 crystals, our DFT code's and VASP's mean charges of an element differed by 0.01 e in the median, and by about 0.3 e at most, in perchlorates, where our DFT code's match a calculation with all the electrons."}, "notes": ["A Bader charge is not an oxidation state: in a salt it's usually smaller, and in an alloy it also counts how the atoms share the space.", "Our own script averages the atoms' charges, and gives any maximum of the density on a bond between two like atoms of a non-metal or metalloid to those atoms.", "Electrons between the atoms, as in an electride, count as an atom's unless the density has a maximum there.", "The values leave out spin–orbit coupling."], "caution": "The crystal's structure or ground state is in some doubt; see the notes after the results.", "values": {"mean_charges_e": {"Sc": 1.7, "Pt": -1.2, "In": 0.7}, "mean_basin_volumes_Å3": {"Sc": 9.9, "Pt": 22.6, "In": 15.6}}, "structure": {"cell": {"a": 3.452, "c": 5.921}, "sites": [["Sc", "1a", 0, 0, 0], ["Pt", "2h", 0.5, 0.5, 0.2478], ["In", "1b", 0, 0, 0.5]], "relaxed_in": "r²SCAN", "starting_structure": "a calculated one from the Alexandria database"}, "ground_state": {"method": "r²SCAN", "program": "our DFT code", "energy_above_hull_meV_per_atom": 43, "magnetic_order": "none"}, "notes_on_the_results": {"notes": ["The remaining notes are on the crystal's structure and ground state.", "The crystal's relaxation began in space group Pmmm with 4 atoms in the primitive cell, and ended within 0.03 Å of the higher symmetry of space group P4/mmm.", "The crystal lies 43 meV per atom above another structure of this formula, one from our own calculations in space group Pmma.", "Another structure of this formula, one from the Materials Project in space group Fm-3m, lies 32 meV per atom below the crystal."]}, "run_times": {"this_property": ["Our DFT code, r²SCAN single point with Bader charges (4 atoms, 2,912 k-points): 50 s on 4 vCPUs (Intel Xeon)."]}}